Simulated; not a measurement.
{"formula": "KCaInCl4", "space_group": "I4mm", "property": "electric field gradients and quadrupole couplings", "method": {"name": "r²SCAN+rVV10", "program": "dft", "known_error": "In our tests on 74 crystals, 83 quadrupole couplings of various elements lay typically 10% from the measured ones, and within 25% four times in five, though small ones can be far off."}, "notes": ["The gradients are for atoms at rest. Vzz is the tensor's principal value of largest size. A coupling is the size of eQVzz/h, for the isotope's tabulated quadrupole moment Q (Stone, IAEA, INDC(NDS)-0833, 2021). A site's number counts its element's sites in the structure's order.", "Spin–orbit coupling is left out, which can move the gradients at and beside In. In our tests it moved some heavy elements' by next to nothing, and Bi's in Bi₂Se₃ by over half.", "The remaining notes are on the crystal's structure and ground state.", "The gap of a halide in r²SCAN+rVV10 is typically 25 to 35% too narrow, by our tests."], "values": {"sites": {"K": {"Vzz_1e21_V_per_m2": -1.29, "asymmetry": 0.0, "isotope": "39K", "quadrupole_coupling_size_MHz": 1.88, "highest_NQR_line_MHz": 0.94}, "Ca": {"Vzz_1e21_V_per_m2": 0.55, "asymmetry": 0.0, "isotope": "43Ca", "quadrupole_coupling_size_MHz": 0.539, "highest_NQR_line_MHz": 0.116}, "In": {"Vzz_1e21_V_per_m2": -11.2, "asymmetry": 0.0, "isotope": "115In", "quadrupole_coupling_size_MHz": 208, "highest_NQR_line_MHz": 34.7}, "Cl1": {"Vzz_1e21_V_per_m2": 0.138, "asymmetry": 0.0, "Vzz_axis": "along c (towards a neighbouring Ca)", "isotope": "35Cl", "quadrupole_coupling_size_MHz": 0.273, "highest_NQR_line_MHz": 0.137}, "Cl2": {"Vzz_1e21_V_per_m2": 5.29, "asymmetry": 0.0, "Vzz_axis": "along c (along its bonds to Ca and In)", "isotope": "35Cl", "quadrupole_coupling_size_MHz": 10.4, "highest_NQR_line_MHz": 5.22}, "Cl3": {"Vzz_1e21_V_per_m2": 2.16, "asymmetry": 0.36, "Vzz_axis": "at right angles to c (towards a neighbouring Ca)", "isotope": "35Cl", "quadrupole_coupling_size_MHz": 4.26, "highest_NQR_line_MHz": 2.17}}}, "structure": {"cell": {"a": 5.256, "c": 15.754}, "sites": [["K", "2a", 0, 0, 0], ["Ca", "2a", 0, 0, 0.3617], ["In", "2a", 0, 0, 0.7127], ["Cl", "2a", 0, 0, 0.1925], ["Cl", "2a", 0, 0, 0.5393], ["Cl", "4b", 0, 0.5, 0.3767]], "relaxed_in": "r²SCAN+rVV10", "starting_structure": "a calculated one from the Alexandria database"}, "ground_state": {"method": "r²SCAN+rVV10", "program": "dft", "energy_above_hull_meV_per_atom": 81, "magnetic_order": "none"}, "notes_on_the_results": {"notes": ["By Löwdin's projections, Cl1's p orbital along the axis of Vzz holds 1.87 electrons, and the two across it 1.87 each on average; Cl2's p orbital along the axis of Vzz holds 1.76 electrons, and the two across it 1.91 each on average; Cl3's p orbital along the axis of Vzz holds 1.82 electrons, and the two across it 1.88 each on average. These counts move charge from anions to cations, so they compare only between sites with like neighbours, and to about 0.03 electron. In our tests an imbalance of under 0.2 electron followed the gradient poorly."]}, "run_times": {"this_property": ["r²SCAN+rVV10 single point with electric field gradients (7 atoms, 200 k-points): 20 s on 4 vCPUs (Intel Xeon).", "r²SCAN+rVV10 single point (7 atoms, 200 k-points): 29 s on 4 vCPUs (Intel Xeon).", "Together these used 3.3 vCPU-minutes."]}}